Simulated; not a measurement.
{"fragment": "IrI", "formula": "IrI", "face": "IrSi(011)", "about": "Part of a network of reactions for the thermal atomic layer deposition of IrSi on itself. The slab was cut from the crystal at rev-vdW-DF2's lattice (a = 5.556, b = 3.295, c = 6.265 Å), and is 7.4 Å thick, with its lowest 50% of atoms held and Si outermost. In rev-vdW-DF2 it had the lowest surface energy, by only 1 to 3%, of 38 endings of 9 low-index faces that aren't polar, each in its smallest cell, at chemical potentials midway between those of the film's equilibria with its two neighbouring solids. In rev-vdW-DF2's tests of this slab with Cl, CO and an adatom, a finer k-mesh than the energies' moved an energy of adsorption by up to 0.03 eV (1.6%), and more held layers by 0.07 eV (4.1%), where the percentages are of those energies' mean size.", "method": "Plane-wave PAW DFT. rev-vdW-DF2 made the structures and vibrations, from starts that learned potentials proposed, and r²SCAN+rVV10, optB88-vdW and RPBE are single points on those structures. optB88-vdW is close kin to rev-vdW-DF2, so their agreement shows little, and RPBE has no dispersion, so it binds large fragments too weakly. A star marks what is adsorbed. Each fragment is alone in its cell on a clean face, where a film that grows is crowded and rough. Energies are electronic, with no zero-point energy unless they say so. The slab is Ir48Si48, with its lowest 48 atoms held, in a cell of 1.57 nm² by 22.5 Å, with a dipole correction. Its k-mesh is 2×2 shifted for structures and 2×2 shifted for energies, which are extrapolated from a Gaussian smearing of 0.2 eV. Each energy had a search for lower electronic states. rev-vdW-DF2's also tested for a magnet, and the other methods have spin only where it found one. Free molecules and solids were relaxed in rev-vdW-DF2 too, in cells and meshes of their own, and each method has one cutoff for them and the slab. Atoms count as bonded within 1.22 times the sum of their covalent radii plus 0.1 Å, and hollows of different stacking aren't told apart. Wavenumbers are with the slab held still, so by the reduced mass the stretch of a bond to one of its atoms is too low, by up to about half where that atom is much the lighter.", "search": "The learned potential PET-MAD relaxed 40 starts, which were made by docking it at random sites. It then tried 16 changes to the lowest. Another learned potential relaxed 48 more starts. DFT relaxed 5 of the proposed structures.", "known_errors": ["Against 9 binding energies of H, O and small molecules on Ru, Rh and Ir, derived from measurements, the mean absolute error was 0.33 eV (29% of the mean size) in rev-vdW-DF2, 0.49 (43%) in r²SCAN+rVV10, 0.33 (29%) in optB88-vdW and 0.29 (25%) in RPBE. In rev-vdW-DF2, all of them were too strong. RPBE's error is mostly that of NH₃ and two alkanes, which it binds too weakly or not at all. In rev-vdW-DF2, 7 differences between them of over 0.2 eV (0.61 on average) were 25% off, and 100% had the right sign. So rev-vdW-DF2 missed our pass mark (0.2 eV and 25%, with differences under 50% off and 85% right in sign). Trends between faces are barely tested. No measured case had a halogen, a precursor or a large ligand, or was on Mo or a compound.", "In all 26 whole reactions that were checked against tabulated enthalpies (of metal halides, carbonyls and RuO₄), all four methods put the way from the gaseous precursor to the film too far uphill, by a mean 1.6 to 1.9 eV a molecule (47% to 57% of the mean size). Their spread doesn't show this error, and how it's shared among the steps is unknown.", "A random 75 early fragments were searched again, about three times as hard and from another seed. In rev-vdW-DF2 that found a state over 0.1 eV lower (3% of a mean formation energy) in 6 of them, by at most 0.8 eV. The larger ones among them had had about 50 to 65 starts on PET-MAD, where later ones have 112."], "formation_energy_eV": {"reaction": "Ir(solid) + HI(g) → IrI* + 0.5 H2(g)", "rev-vdW-DF2": -0.79, "r²SCAN+rVV10": -0.87, "optB88-vdW": -0.9, "RPBE": -0.44, "range": "0.46 eV, 61% of their mean size (0.11 eV without RPBE)", "signs": "agree"}, "in_rev-vdW-DF2": {"bonded": "Ir to 4 Ir and 2 Si; I to 1 Ir", "bonds_to_the_slab_Å": {"Ir1–Si(s)": [2.24, 2.39], "Ir1–Ir(s)": [2.63, 2.76, 2.78, 2.84], "I2–Ir(s)": [3.2]}, "own_bonds_Å": {"Ir1–I2": 2.59}, "bader_charge_e": -0.98, "bader_charges_e": {"Ir1": -0.81, "I2": -0.17}, "work_function_eV": {"clean": 4.95, "with_it": 5.04}, "d_band_centre_of_the_bonded_atoms_when_clean_eV": -2.11, "largest_move_of_a_slab_atom_Å": 0.51, "wavenumbers_cm-1": "26 38 97 127 141 195", "poses_and_their_eV_above_it_on_the_structures_mesh": [["Ir to 4 Ir and 2 Si; I to 1 Ir", 0.0], ["Ir to 4 Ir and 2 Si", 0.09]], "structure_Å": "Ir1 0.00 0.00 0.74; I2 0.03 1.82 2.59; Si(s) -0.18 0.14 -1.64; Ir(s) 1.88 1.29 -0.84; Ir(s) -2.44 -0.19 -0.69; Ir(s) -0.47 -2.17 -0.66; Ir(s) -0.73 2.37 -0.47; Si(s) 1.86 -1.20 0.38"}, "run_times": ["a search for a fragment's poses with the learned potential PET-MAD (98 atoms): 158 s on 16 vCPUs (AMD EPYC).", "relaxations with a learned potential, and not DFT (98 atoms): 6 s on one shared H100.", "rev-vdW-DF2 relaxation of a slab, 6 runs (96 to 98 atoms): 55 to 317 s each on 16 vCPUs (AMD EPYC, Intel Xeon).", "rev-vdW-DF2 single point on a slab, with a search for lower electronic states, 4 runs (96 to 98 atoms): 24 to 241 s each on 16 vCPUs (AMD EPYC).", "r²SCAN+rVV10 single point on a slab, with a search for lower electronic states, 2 runs (96 to 98 atoms): 126 to 924 s each on 16 vCPUs (AMD EPYC, Intel Xeon).", "optB88-vdW single point on a slab, with a search for lower electronic states, 2 runs (96 to 98 atoms): 24 to 40 s each on 16 vCPUs (AMD EPYC).", "RPBE single point on a slab, with a search for lower electronic states, 2 runs (96 to 98 atoms): 22 to 47 s each on 16 vCPUs (AMD EPYC).", "rev-vdW-DF2 force constants of an adsorbate by finite differences in the DFT code (98 atoms): 385 s on 16 vCPUs (AMD EPYC)."]}